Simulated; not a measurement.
{"formula": "Li2BeSiTe4", "space_group": "I-4", "property": "spin–orbit splittings at the band edges", "method": {"name": "r²SCAN with spin–orbit coupling", "program": "dft", "known_error": "In our tests on 11 semiconductors with no atom heavier than tellurium, r²SCAN's split-off energies were typically 5% under the measured ones (in Carrier and Wei, arXiv:cond-mat/0403409), while its gaps are usually too narrow, and its spin splittings have had only one test against measurement (Sakano et al., arXiv:1205.3005)."}, "notes": ["The bands, and so the gap, were made self-consistent with spin–orbit coupling, with no atom moved.", "Coordinates of k are in the reciprocal axes of the conventional cell.", "The remaining notes are on the crystal's structure and ground state.", "The gap in r²SCAN+rVV10 is typically 20 to 30% too narrow, by our tests.", "With spin–orbit coupling a gap in r²SCAN+rVV10 is usually too narrow, so it needn't be nearer the real one than the gap without."], "values": {"r²SCAN_gap_without_the_coupling_eV": 1.75, "r²SCAN_gap_with_the_coupling_eV": 1.56, "valence_top_at": "near k = (0.02, 0, 0)", "conduction_bottom_at": "zone-boundary point k = (0, 0, 1)", "valence_split_off_energy_eV": 0.86, "valence_spin_splitting_meV": 14, "valence_spin_splitting_coefficient_α_eV_Å": 0.32, "conduction_spin_splitting_meV": 0, "conduction_spin_splitting_coefficient_α_eV_Å": 0.06}, "structure": {"cell": {"a": 6.278, "c": 10.99}, "sites": [["Li", "2a", 0, 0, 0], ["Li", "2c", 0, 0.5, 0.25], ["Be", "2b", 0, 0, 0.5], ["Si", "2d", 0, 0.5, 0.75], ["Te", "8g", 0.2149, 0.2483, 0.6195]], "relaxed_in": "r²SCAN+rVV10", "starting_structure": "a calculated one from the Alexandria database"}, "ground_state": {"method": "r²SCAN+rVV10", "program": "dft", "energy_above_hull_meV_per_atom": 7, "magnetic_order": "none"}, "notes_on_the_results": {"notes": ["Without the coupling, the valence edge at Γ has three levels within 277 meV. With it, the second pair of levels there lies 208 meV lower than the first, and the third 988 meV lower. That fits one threefold level which the crystal field has split, with a split-off energy of 858 meV, though the levels' orbitals weren't examined.", "Without the coupling, the conduction edge isn't a threefold level that lies clear of the other bands, so it gets no split-off energy.", "Spins at the valence edge: the band's two branches lie 14 meV apart. The edge lies 0.021 Å⁻¹ from Γ, where time reversal makes them meet, and 2.9 meV higher than the band there. Near Γ they part by 2αk, with a linear coefficient α of 0.32 eV Å across [0 0 1] and next to nothing along it. The spins turn the opposite way to k as k goes round the point, in Dresselhaus's pattern. Their component along any one axis makes up at most 50% of their squared length, with each direction of k weighted by its splitting squared. Rashba's pattern makes up 0% of the spins' squared length, with the same weights.", "Spins at the conduction edge: the band's two branches lie within 1 meV of each other. Near the zone-boundary point k = (0, 0, 1) they part by 2αk, with a linear coefficient α of 0.06 eV Å across [0 0 1] and next to nothing along it. The spins turn the opposite way to k as k goes round the point, in Dresselhaus's pattern. Their component along any one axis makes up at most 50% of their squared length, with each direction of k weighted by its splitting squared. Rashba's pattern makes up 0% of the spins' squared length, with the same weights."]}, "run_times": {"this_property": ["r²SCAN single point, 2 runs (8 atoms): 9 s (4×4×4 k-mesh) and 16 s (200 k-points) on 4 vCPUs (Intel Xeon).", "r²SCAN single point with band energies, 2 runs (8 atoms, 4×4×4 k-mesh): 12 s (bands at 12 k-points) and 21 s (bands at 62 k-points) on 4 vCPUs (Intel Xeon).", "r²SCAN+SOC single point with band energies (8 atoms, 4×4×4 k-mesh, with a search for the band edges over many further k-points): 13 s on 16 vCPUs (AMD EPYC).", "Together these used 7.3 vCPU-minutes."]}}